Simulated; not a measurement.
{"formula": "Li2SrTiO4", "space_group": "P3_121", "property": "electric field gradients and quadrupole couplings", "method": {"name": "r²SCAN", "program": "dft", "known_error": "In our tests on 74 crystals, 83 quadrupole couplings of various elements lay typically 10% from the measured ones, and within 25% four times in five, though small ones can be far off."}, "notes": ["The gradients are for atoms at rest. Vzz is the tensor's principal value of largest size. A coupling is the size of eQVzz/h, for the isotope's tabulated quadrupole moment Q (Stone, IAEA, INDC(NDS)-0833, 2021). A site's number counts its element's sites in the structure's order.", "The remaining notes are on the crystal's structure and ground state.", "In a wide-gap oxide of Ti, V, Nb, Ta, Mo or W, the gap in r²SCAN is typically 0 to 15% below the measured edge of absorption, by our tests."], "caution": "Some of these results are doubtful; see the notes after them.", "values": {"sites": {"Li": {"Vzz_1e21_V_per_m2": -0.145, "asymmetry": 0.44, "isotope": "7Li", "quadrupole_coupling_size_MHz": 0.14, "highest_NQR_line_MHz": 0.072}, "Sr": {"Vzz_1e21_V_per_m2": 6.41, "asymmetry": 0.71, "isotope": "87Sr", "quadrupole_coupling_size_MHz": 47.3, "highest_NQR_line_MHz": 7.55}, "Ti": {"Vzz_1e21_V_per_m2": 3.39, "asymmetry": 0.54, "Vzz_axis": "at 60° to its shortest bond (to O)", "isotope": "49Ti", "quadrupole_coupling_size_MHz": 20.2, "highest_NQR_line_MHz": 4.2}, "O1": {"Vzz_1e21_V_per_m2": 1.16, "asymmetry": 0.42, "isotope": "17O", "quadrupole_coupling_size_MHz": 0.717, "highest_NQR_line_MHz": 0.208}, "O2": {"Vzz_1e21_V_per_m2": -0.88, "asymmetry": 0.9, "isotope": "17O", "quadrupole_coupling_size_MHz": 0.544, "highest_NQR_line_MHz": 0.146}}}, "structure": {"cell": {"a": 5.163, "c": 12.777}, "sites": [["Li", "6c", 0.0694, 0.4165, 0.4209], ["Sr", "3a", 0.4171, 0, "1/3"], ["Ti", "3b", 0.282, 0, "5/6"], ["O", "6c", 0.0462, 0.5108, 0.0527], ["O", "6c", 0.0925, 0.762, 0.4991]], "relaxed_in": "r²SCAN", "starting_structure": "a guess, made by putting other elements into another crystal's structure, and relaxing or resizing it with learned potentials"}, "ground_state": {"method": "r²SCAN", "program": "dft", "energy_above_hull_meV_per_atom": 0, "magnetic_order": "none"}, "notes_on_the_results": {"notes": ["Where the asymmetry is near 1, Vzz's sign and axis say little."]}, "run_times": {"this_property": ["r²SCAN single point with electric field gradients (24 atoms, 144 k-points): 46 s on 4 vCPUs (Intel Xeon)."]}}